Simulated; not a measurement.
{"formula": "CoTaSe4", "space_group": "Pmn2_1", "property": "relaxed structure and formation energy", "method": {"name": "r²SCAN+rVV10", "program": "dft", "known_error": "On layered crystals in our tests, it missed measured formation enthalpies by 0.08 eV per atom and volumes by 1.9% on average. Its competing phases and elements may have used any of our builds. Put on one zero, their energies agreed within 0.13 meV per atom in nine of ten, but about one magnetic run in fifty ended in another state."}, "notes": ["The values with spin–orbit coupling rest on a further run, with no atom moved. All the others leave it out.", "The hull is built from a list of measured and predicted phases of these elements, in the same method. Most of those were relaxed by a learned potential and then loosely by DFT, which in a few left the potential's cell as it was.", "In our tests the cohesive energies of 22 transition metals missed by 0.4 eV per atom on average, and a compound carries its elements' errors in proportion.", "A label such as Co1 counts that element's sites, in the structure's order.", "The formation energy is relative to ferromagnetic fcc Co (lower in r²SCAN+rVV10 than its usual form), bcc Ta and trigonal Se.", "Our list of phases has no other structure of this formula, so none was compared."], "caution": "Some of these results are doubtful; see the notes after them.", "structure": {"cell": {"a": 3.489, "b": 11.706, "c": 12.28}, "sites": [["Co", "2a", 0, 0.0311, 0], ["Co", "2a", 0, 0.2359, 0.4927], ["Ta", "2a", 0, 0.5552, -0.006], ["Ta", "2a", 0, 0.7597, 0.4994], ["Se", "2a", 0, 0.0587, 0.4007], ["Se", "2a", 0, 0.1774, 0.8611], ["Se", "2a", 0, 0.3543, 0.113], ["Se", "2a", 0, 0.3819, 0.632], ["Se", "2a", 0, 0.5588, 0.3818], ["Se", "2a", 0, 0.7097, 0.8627], ["Se", "2a", 0, 0.8539, 0.0917], ["Se", "2a", 0, 0.9149, 0.6303]], "relaxed_in": "r²SCAN+rVV10", "before_relaxation": {"source": "a guess, made by putting other elements into a known structure and scaling its cell", "space_group": "Pmn2_1", "cell": {"a": 3.574, "b": 12.087, "c": 12.824}, "sites": [["Co", "2a", 0, 0.0354, 0], ["Co", "2a", 0, 0.2538, 0.493], ["Ta", "2a", 0, 0.553, 0.0043], ["Ta", "2a", 0, 0.7684, 0.4924], ["Se", "2a", 0, 0.0653, 0.4005], ["Se", "2a", 0, 0.1757, 0.8508], ["Se", "2a", 0, 0.3498, 0.1063], ["Se", "2a", 0, 0.3908, 0.6454], ["Se", "2a", 0, 0.5665, 0.3932], ["Se", "2a", 0, 0.6916, 0.8569], ["Se", "2a", 0, 0.8472, 0.0921], ["Se", "2a", 0, 0.9106, 0.6364]]}}, "values": {"formation_energy_eV_per_atom": -0.67, "energy_above_hull_meV_per_atom": 0, "cohesive_energy_eV_per_atom": 4.69, "band_gap_eV": 0.0, "states_at_fermi_level_per_eV_per_atom": 0.12, "unenhanced_sommerfeld_coefficient_mJ_per_K2_per_mol_of_atoms": 0.29, "density_g_per_cm3": 7.36, "volume_Å3_per_atom": 20.9, "magnetic_order": "none", "formation_energy_with_spin_orbit_eV_per_atom": -0.669, "band_gap_with_spin_orbit_eV": 0.0, "states_at_fermi_level_with_spin_orbit_per_eV_per_atom": 0.12, "dimensions_of_bonding": 2, "is_polar": true, "nearest_neighbours_Å": {"Co–Se": 2.36, "Ta–Se": 2.42}, "neighbours": {"Co1 and Co2": "6 Se at 2.36 to 2.45 Å and 2 Ta at 3.00 to 3.01 Å [CoSe₆ octahedron, angles 82 to 106°]", "Ta1 and Ta2": "6 Se at 2.42 to 2.77 Å and 2 Co at 3.00 to 3.01 Å [TaSe₆ octahedron, uneven bonds, angles 81 to 103°; 1 more Se at 3.70 Å]", "Se1 and Se7": "3 Co at 2.36 to 2.37 Å", "Se2 and Se4": "1 Co at 2.42 Å and 2 Ta at 2.54 Å", "Se3 and Se5": "3 Ta at 2.59 to 2.77 Å", "Se6 and Se8": "1 Ta at 2.42 to 2.43 Å and 2 Co at 2.45 Å"}, "shortest_distances_of_other_pairs_Å": {"Co–Co": 3.49, "Ta–Ta": 3.49}, "lowest_mixture_of_other_formulas": [{"formula": "CoSe2", "space_group": "Pnnm", "share_of_atoms": 0.5, "formation_energy_eV_per_atom": -0.363, "structure_is_from": "the Materials Project"}, {"formula": "TaSe2", "space_group": "P6_3/mmc", "share_of_atoms": 0.5, "formation_energy_eV_per_atom": -0.938, "structure_is_from": "the Materials Project"}], "energy_above_that_mixture_meV_per_atom": -19}, "notes_on_the_results": {"notes": ["DFT reaches this structure both by itself and after a learned potential has taken the relaxation's first steps. No distortion of lower symmetry was looked for, except any that an order of spins or orbitals brings, so the crystal may be unstable against one.", "The states at the Fermi level are averaged over about 0.1 eV. Its bands overlap so little that this average may be what gives it most of them, so they and the Sommerfeld coefficient are only rough.", "Through its 6 Se, each Co shares edges with 4 Co and 2 Ta. Through its 6 Se, each Ta shares edges with 2 Co and 4 Ta.", "The strongest bonds, judged by their lengths, form layers, and the shortest contact between those is Se–Se at 3.60 Å.", "No lower state came from starting with parallel or opposed spins.", "Any gap is under 0.05 eV, as the valence and conduction bands touch or nearly do.", "With spin–orbit coupling any gap is at most 0.03 eV.", "Its bands, in r²SCAN+rVV10, touch or overlap only slightly, and that functional can close a real gap."]}, "run_times": {"relaxation_and_ground_state": ["The learned potential PET-OMat, first guess at the structure, which DFT may not use (24 atoms): 16 s on 4 vCPUs (Intel Xeon).", "r²SCAN+rVV10 single point, 17 runs: from 26 s (24 atoms, 80 k-points, light settings) to 3.1 min (48 atoms, 45 k-points, spin-polarised, light settings) on 16 vCPUs, summing to 19 min.", "r²SCAN+rVV10 single point (24 atoms, 16 k-points, spin-polarised): 98 s on 4 vCPUs (Intel Xeon).", "r²SCAN+rVV10 relaxation, 5 runs (24 atoms): from 40 s (64 k-points, 10 steps) to 2.6 min (180 k-points, 6 steps) on 16 vCPUs, summing to 7.8 min.", "r²SCAN+rVV10 single point with band energies, 3 runs (24 atoms, 108 k-points): from 55 s (bands at 22 k-points) to 2.0 min (bands at 108 k-points) on 16 vCPUs (Intel Xeon), summing to 3.9 min.", "r²SCAN+rVV10 single point with density of states (24 atoms, 48 k-points, 384-point k-mesh for the density of states): 64 s on 16 vCPUs (AMD EPYC).", "r²SCAN+rVV10+SOC single point with density of states (24 atoms, 48 k-points, 384-point k-mesh for the density of states): 51 min on 16 vCPUs (Intel Xeon).", "r²SCAN+rVV10+SOC single point with band energies (24 atoms, 48 k-points, bands at 12 k-points): 2.4 min on 16 vCPUs (Intel Xeon).", "Together these used 23 vCPU-hours."]}}